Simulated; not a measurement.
{"formula": "Zr3TiMn8", "space_group": "P3m1", "property": "orbital make-up of the electronic states", "method": {"name": "r²SCAN, with Löwdin's projections of the states", "program": "our DFT code", "known_error": "In our tests on 61 crystals, our DFT code and VASP agreed within 0.05 eV on a centre and 1 point on a share nine times in ten, but another choice of orbitals often changes a share by 10 to 60% of itself, and typically moves a centre by 0.1 eV, or by 0.3 for an early metal's d and 0.7 for a metal's p."}, "notes": ["Our DFT code projects the states on free atoms' orbitals, made orthogonal by Löwdin's method, and our own script averages over energy, so counts and shares are approximate.", "A shell's centre is the mean energy of the middle 80% of its filled states, over all its element's atoms, and its marks are the means around their 10% and 90% points. Its count includes its share of the bonds, so a formally empty shell has one too.", "Energies are from the Fermi level, and states are counted down to −12 eV, or −17 for Zr 4d and Ti 3d. A shell may have gaps between its marks, so its centre is a mean and needn't be a level. Weight in a distant band can pull a mark far out, and the centre too.", "Densities of states are of both spins, and are converged to about 5%, except beside narrow peaks and in dips. Those at the Fermi level are averaged over about 0.1 eV, so beside a steep edge they take in its tail.", "The rest of the states lies in shells that aren't named, such as most elements' outer s, or in no orbital, as between the atoms. Most metals' empty p shells aren't projected on, so their neighbours' counts and shares take in part of that weight.", "The remaining notes are on the crystal's structure and ground state.", "A non-collinear magnetic order, of which none was calculated, may be lower.", "r²SCAN can give a metal moments that are too large, or that the real one lacks, and can choose the wrong order.", "r²SCAN's large moments on Mn made several metals' volumes over 5% too large in our tests."], "caution": "The crystal's structure or ground state is in some doubt; see the notes after the results.", "values": {"filled_shells": {"Zr 4d": {"electrons_per_atom": 3.3, "centre_eV": -1.71, "lower_mark_eV": -4.0, "upper_mark_eV": -0.4}, "Ti 3d": {"electrons_per_atom": 2.9, "centre_eV": -1.22, "lower_mark_eV": -3.5, "upper_mark_eV": -0.3}, "Mn 3d": {"electrons_per_atom": 5.6, "centre_eV": -2.8, "lower_mark_eV": -4.0, "upper_mark_eV": -0.8}}, "states_at_the_fermi_level_per_eV_per_atom": 0.52, "mean_states_per_eV_per_atom_in_ranges_from_the_fermi_level": {"−1.5 to 0 eV": 1.05, "−0.3 to 0 eV": 0.76, "0 to 0.3 eV": 0.49, "0 to 1.5 eV": 1.1}, "shares_at_the_fermi_level_percent": {"Mn 3d": 42, "Zr 4d": 23, "Ti 3d": 10, "the rest": 24}, "states_at_the_fermi_level_per_eV_per_atom_of_its_element": {"Zr 4d": 0.48, "Ti 3d": 0.63, "Mn 3d": 0.33}}, "structure": {"cell": {"a": 5.185, "c": 8.28}, "sites": [["Zr", "1a", 0, 0, 0], ["Zr", "1a", 0, 0, 0.3666], ["Zr", "1b", "1/3", "2/3", 0.512], ["Ti", "1b", "1/3", "2/3", 0.8686], ["Mn", "1c", "2/3", "1/3", 0.4364], ["Mn", "1c", "2/3", "1/3", 0.9353], ["Mn", "3d", 0.4953, 0.5047, 0.1829], ["Mn", "3d", 0.8373, 0.1627, 0.69]], "relaxed_in": "r²SCAN", "starting_structure": "a calculated one from the Materials Project"}, "ground_state": {"method": "r²SCAN", "program": "our DFT code", "energy_above_hull_meV_per_atom": 2, "magnetic_order": "antiferromagnetic"}, "notes_on_the_results": {"notes": ["Within 1.5 eV of the Fermi level the density of states, per eV and atom and averaged over about 0.1 eV, is highest (1.69) at −0.65 eV. It stays above half of that from −1.08 to −0.18 eV. Within 1.5 eV of the Fermi level it is lowest (0.44) at +0.25 eV.", "The remaining notes are on the crystal's structure and ground state.", "In its magnetic order, a distortion strains the crystal by up to 1.3% and shifts atoms by up to 0.10 Å, which is averaged out in the structure that is given."]}, "run_times": {"this_property": ["Our DFT code, r²SCAN single point with density of states (24 atoms, 140 k-points, 832-point k-mesh for the density of states, spin-polarised): 13 min on 16 vCPUs (AMD EPYC)."]}}